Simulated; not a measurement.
{"formula": "Ca3Ni2PdPt6", "space_group": "R-3m", "property": "altermagnetism and spin splitting", "method": {"name": "r²SCAN", "program": "dft", "known_error": "Its classing of a given order agreed with a second analysis for all 137 antiferromagnets in our tests, so it is as sure as the calculated order and structure."}, "notes": ["The values leave out spin–orbit coupling.", "The remaining notes are on the crystal's structure and ground state.", "r²SCAN can give a metal moments that are too large, or that the real one lacks, and can choose the wrong order."], "values": {"is_altermagnet": false, "largest_spin_moment_within_a_sphere_μB": 0.65}, "structure": {"cell": {"a": 5.357, "c": 25.433}, "sites": [["Ca", "3a", 0, 0, 0], ["Ca", "6c", 0, 0, 0.1399], ["Ni", "6c", 0, 0, 0.3329], ["Pd", "3b", 0, 0, 0.5], ["Pt", "18h", 0.1657, 0.8343, 0.2543]], "relaxed_in": "r²SCAN", "starting_structure": "a calculated one from the Open Quantum Materials Database"}, "ground_state": {"method": "r²SCAN", "program": "dft", "energy_above_hull_meV_per_atom": 30, "magnetic_order": "antiferromagnetic"}, "notes_on_the_results": {"notes": ["In the calculated order, spins are parallel out to 8.18 Å, and opposed in all of the Ni–Ni pairs at 8.50 Å and in all at 9.00 Å. The real crystal's pattern can be another.", "It isn't an altermagnet, since a translation takes one spin's atoms to the other's, which makes the two spins' bands the same at every k-point. None of the orders that were searched is one."]}}